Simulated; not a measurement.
{"property": "migration barrier of a dopant or an impurity", "host": "CdTe", "host_structure": "zinc-blende", "guest": "Fe", "defect": "interstitial Fe", "charge": 2, "unpaired_electrons": 4, "choice_of_charge": "A rough first look in r²SCAN tried the charges +3, +2, +1 and 0. This one was taken as the lowest of those over part of the gap. It needn't be the stable one at a given Fermi level.", "definition": "The highest point of the lowest path that was found on which the guest can travel without end in at least one direction, counted from the defect's lowest form (a form is a relaxed local minimum), at a fixed charge and spin. As for diffusion in equilibrium, the path needn't pass through that form, though a guest that starts there has to get out of it first. The guest may take a host atom's site while that atom stays beside it (within 3.3 Å for the lowest form, unless the path has a lower one, and about 4.7 Å on the way, or 0.3 Å more in the larger cell). It leaves out the energy to form the defect, and any trapping at others.", "method": "Plane-wave PAW DFT in our DFT code, on the host's r²SCAN lattice, with the supercell fixed and all atoms free. Forms were relaxed from many starts and joined by climbing-image elastic bands, in r²SCAN at 420 eV, in 64 sites with 2×2×2 k-points. The search then went on from its low forms and hops in 128 sites with one mean-value k-point. In all it took 54 relaxations and 16 bands in r²SCAN. r²SCAN's barrier is from single points on the deciding structures, at 520 eV with 2×2×2 k-points. HSE06's adds to each of those the change from r²SCAN to HSE06 in the 64-site cell, where both relaxed the forms and the bands. HSE06 had no search of its own. The number of unpaired electrons was held, and a path on which it changes could be lower. A charged cell has a uniform background, and no correction, which would nearly cancel in a barrier. There is no zero-point, thermal, spin–orbit or added dispersion term.", "known_errors": "Against measured barriers of interstitials, r²SCAN missed 13 in covalent semiconductors, mostly silicon, by 0.11 eV on average (at worst 0.75 too low); 5 of H, Li and He in TiO₂, SnO₂ and In₂O₃ by 0.42 eV on average (at worst 1.15 too low); and 10 loosely measured ones, most in nitrides, by 0.43 eV on average (at worst 1.15 too low). HSE06 did about as well. None was of a halogen or in HfO₂, ZrO₂ or Al₂O₃, and a measured barrier can include trapping or be along a harder direction. The search can miss a lower form or path. A second one, with other random starts and twice the effort, moved 3 of 97 barriers by over 0.1 eV. VASP, on the same structures, came within 0.02 eV of 18 r²SCAN barriers of closed-shell defects in hosts with a gap, on average, and 0.11 at worst.", "doubts": ["Some of these results are doubtful; see the notes after them."], "migration_barrier_eV": {"r2SCAN": 0.59, "HSE06": null}, "r2SCAN_barrier_is_for_travel": "in all three dimensions", "why_null": {"HSE06": "The runs for its lowest form or its highest saddle gave no result."}, "directions": {"about": "These are r²SCAN's as relaxed, and those by extent count from form A. Directions and planes are in the conventional cell, and stand for their equivalents, which together may span more dimensions than one path does. All but the lowest had a lighter search, and so are upper bounds.", "r2SCAN_barriers_by_extent_of_travel_eV": {"in all three dimensions": 0.59}}, "path": {"about": "Structures and energies here are r²SCAN's as relaxed, before the final single points, and energies count from form A. A letter stands for all of a form's copies by symmetry, and a hop may be taken either way. Up to five of the lowest forms are listed, with those on the path. Other atoms than those named may lie well off their sites.", "forms": {"A": {"r2SCAN_energy_eV": 0.0, "is": "Fe between the sites. Nearest to the guest are 4 Te at 2.70 to 2.78 Å."}, "B": {"r2SCAN_energy_eV": 0.47, "is": "Fe between the sites. Nearest to the guest are 1 Cd at 2.58 Å and 3 Te at 2.65 to 2.66 Å."}}, "hops": [{"hop": 1, "between": ["A", "B"], "largest_moves": "Fe by 2.7 Å", "r2SCAN_energies_along_it_eV": [0.01, 0.09, 0.19, 0.41, 0.59, 0.5, 0.47], "is_the_highest": true, "its_moments_or_occupations_change_on_the_way": true}], "a_sequence_of_hops_that_repeats": [1, 1], "at_the_highest_saddle": "Nearest to the guest are 2 Te at 2.70 to 2.71 Å, 1 Cd at 2.75 Å, 2 Cd at 3.15 Å and 2 Te at 3.15 to 3.16 Å."}, "r2SCAN_as_relaxed_by_sites_in_the_supercell_eV": {"64": 0.57, "128": 0.59, "64, for the larger cell's form and saddle": 0.57}, "structures": {"about": "The cells are the host's r²SCAN ones. The atoms are those within 4.5 Å of the guest, in Å from it, as r²SCAN relaxed them. The saddle needn't lie beside the lowest form.", "space_group": "F-43m (216)", "conventional_cell_ang": [[6.557, 0.0, 0.0], [0.0, 6.557, 0.0], [0.0, 0.0, 6.557]], "supercell_ang": [[0.0, 13.115, 13.115], [13.115, 0.0, 13.115], [13.115, 13.115, 0.0]], "lowest_form": ["Fe 0.00 0.00 0.00", "Te 1.59 -1.54 -1.54", "Te -1.60 -1.53 1.63", "Te -1.60 1.63 -1.53", "Te 1.57 1.62 1.62", "Cd -0.01 -3.38 0.04", "Cd -0.01 0.05 -3.39", "Cd 3.45 0.06 0.06", "Cd -3.45 0.04 0.04", "Cd 0.01 0.05 3.47", "Cd 0.01 3.48 0.05"], "highest_saddle": ["Fe 0.00 0.00 0.00", "Te 2.65 0.01 0.51", "Te -0.52 0.00 -2.66", "Cd 1.36 1.97 -1.36", "Cd 1.14 -1.68 2.40", "Cd -2.41 -1.68 -1.15", "Te -0.52 3.07 0.51", "Te -0.51 -3.07 0.50", "Cd -2.27 1.57 2.26", "Te -0.56 0.00 3.87", "Te -3.89 0.01 0.55"]}, "notes_on_the_results": {"doubts": ["The search reached its limit of time before it had tried every likely hop, so a lower path is likelier than usual."]}, "warnings_in_any_run_including_those_set_aside": {"cutoff_below_recommended": "The cutoff of 420 eV is below the recommended 500 eV.", "changed_orbitals": "An atom's p, d or f electrons moved to other orbitals or atoms between two SCF runs.", "neb_electronic_states": "The barrier may be based on energies from two different electronic states.", "barrier_in_doubt": "The path is highest at an end point, so it has no barrier, to the accuracy of force_tolerance.", "neb_end_point": "The last end point is roughly 0.004 eV above its minimum, with a residual force of 0.0367 eV/Å, so the barrier from this end point is underestimated."}, "run_times": ["a first look at one charge, with several r²SCAN relaxations side by side, in our DFT code (65 atoms): 9,427 s on 16 vCPUs (AMD EPYC).", "a stretch of the search, which is many r²SCAN relaxations and elastic bands, in our DFT code, 7 runs (65 to 129 atoms): 1,948 to 8,121 s each on 32 vCPUs (AMD EPYC).", "r²SCAN single point, in our DFT code, 4 runs (65 atoms): 152 to 738 s each on 16 vCPUs (AMD EPYC).", "r²SCAN single point, at the higher cutoff and on the finer mesh, in our DFT code, 2 runs (129 atoms): 703 to 824 s each on 16 vCPUs (AMD EPYC).", "r²SCAN single point, at the higher cutoff and on the finer mesh, in our DFT code, 2 runs (129 atoms): 689 to 716 s each on 32 vCPUs (AMD EPYC).", "relaxations in r²SCAN and then in HSE06, in our DFT code, 2 runs (65 atoms): 873 to 2,055 s each on 32 vCPUs (AMD EPYC, Intel Xeon).", "elastic bands in r²SCAN and then in HSE06, with their ends' relaxations, in our DFT code (65 atoms): 4,437 s on 32 vCPUs (Intel Xeon)."]}